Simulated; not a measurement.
{"material": "amorphous SiO₂/largely crystalline HfO₂ with an oxide layer of 50% Nb and 50% Sc, at 10.9×10¹⁴ cations/cm²", "family": "thinner and thicker dipole layers between amorphous silica and largely crystalline hafnia", "design": {"dopant": "Nb", "codopant": "Sc", "share": 50, "cations": 12}, "added_cations_1e14_per_cm2": {"Nb": 5.44, "Sc": 5.44}, "method": "Learned potentials made this structure. NEP89 quenched the two films, and PET-MAD relaxed them, and then, with every mass set to 25 u, melted the middle of the stack at 5000 K, held it at 3200 K for 4.5 ps, cooled it to 1400 K in 9 ps and then to 100 K, and relaxed it. r²SCAN at 500 eV (PAW, Γ point, dipole correction) then relaxed it for up to 12 steps, towards 0.12 eV/Å. Atoms tagged 0 stayed where the potentials put them, and those tagged 2 moved as one body. The undoped stacks' and crystalline oxides' values were calculated beforehand in the DFT code, with the same PAW files. A threshold shift is the vacuum step of a blank, which is the same stack with a layer of HfO₂, less this stack's. The blank's layer has as many cations as this one. What HSE06 adds to the blank is taken from a blank with eight. No cell was tested for whether bonds still join the silica to the hafnia.", "check_against_measurements": "At this dose the method failed its check. With La, Al and Y, mean shifts from the blank were 0.37 V off, where predicting no shift gives 0.29, though the three came out in the measured order. From the stack with no layer, which wasn't the check's zero, they were 0.20 V off. The measured values were interpolated or scaled from other doses, and the other elements and quantities are unchecked at this one. No measured shift was compared for Nb. Measured with Sc alone, in other stacks: −0.05 V for a whole film of its oxide, with fixed charge taken out (Adachi et al., ECS Transactions 11(4), 157, 2007).", "limits": "There is no silicon channel, gate metal or fixed charge, and the layer was put at the interface by hand. The potentials have no explicit long-range electrostatics. PET-MAD's energies favour large dipoles more than r²SCAN's do, so it probably exaggerates differences between layers. The slab's free faces can set its gap. The melt's height is fixed by an assumed volume for each oxide, which the added thickness mostly repeats.", "note": "This is one small glass. Its step scatters from glass to glass by 0.6 to 1.2 V, depending on the layer, so only the mean of many is a prediction. A state's shares are as the DFT code divides it among the atoms, and another division would give other shares.", "zero_of_the_shifts": "The blank only adds HfO₂ to HfO₂, which should shift nothing, yet its vacuum step lies 0.41 ± 0.05 V from that of the stack with no layer, for an unknown cause. So the zero of these shifts is unsure by about that much, and those from the blank were mostly more negative than the measured ones. This layer's mean shift is negative from the blank and positive from the stack with no layer, so the calculation doesn't show which way it moves a threshold.", "threshold_shift_of_all_cells_V": {"mean": -0.199, "standard_error": 0.065, "cells": 128, "mean_from_the_stack_with_no_layer": 0.211}, "r2SCAN": {"vacuum_step_hafnia_less_silica_eV": -1.278, "slab_gap_eV": 3.174, "highest_filled_state_shares": {"O": 0.94, "Si": 0.0, "Hf": 0.05, "Nb": 0.0, "Sc": 0.0}, "lowest_empty_state_shares": {"O": 0.33, "Si": 0.01, "Hf": 0.05, "Nb": 0.59, "Sc": 0.03}, "threshold_shift_V": 0.026, "largest_force_left_eV_per_angstrom": 0.067, "dopants": {"Nb": {"effective_coordination_number": 4.83, "oxygen_bond_angstrom": 1.94, "share_of_its_oxygens_on_Si": 0.3, "share_of_its_oxygens_on_Hf": 0.63}, "Sc": {"effective_coordination_number": 5.19, "oxygen_bond_angstrom": 2.092, "share_of_its_oxygens_on_Si": 0.39, "share_of_its_oxygens_on_Hf": 0.58}}, "Si_O_Si_bridges": 38, "oxygens_on_one_Si": 20, "O_O_bonds": 0}, "structure_from_the_learned_potentials": {"cell_angstrom": [10.5, 10.5, 31.0], "elements": "O O O O Si O O Si Si Si O O Si O O O O Si Si O O O O O Si Si O Si O O O O O Si Si Si O Si Si Si Si O O O O O O Si O O O O O O O O O O Si Si Si O O Si O O Si O O O Si O O O Hf O O Hf O O O Hf O O Hf O Hf Hf O O O O Hf Hf Hf O O O Hf Hf O O O O O O O Hf Hf Hf Hf O O Hf Hf O O O O Hf O O Hf Hf O Hf O Hf O O O Hf O O O O O O Hf O O O O O O Nb O O Sc Sc O O O O Nb O Sc O O O O Sc Sc O O Nb Nb O O Sc O Nb Nb O O O O O O O", "tags": "010010111110011101101110100110101000000001110010011010100001000001101110212112121222212221121112211222222211111112221111121121121212121222221211111111111111111111111111111111111111", "positions_angstrom": [[6.782, 2.084, 7.666], [9.418, 8.643, 10.749], [2.41, 1.189, 8.464], [6.141, 0.869, 5.427], [2.394, 1.433, 15.789], [6.708, 7.78, 6.695], [4.566, 9.492, 13.904], [9.218, 2.386, 11.484], [10.216, 4.77, 9.911], [5.647, 8.954, 12.825], [2.398, 3.607, 12.564], [4.824, 8.987, 5.548], [7.979, 6.825, 7.113], [4.926, 2.112, 12.277], [4.895, 6.03, 9.998], [9.843, 6.264, 10.534], [10.348, 5.186, 8.348], [2.624, 0.495, 9.925], [8.69, 7.414, 10.05], [9.706, 1.882, 8.069], [1.97, 1.666, 10.83], [9.376, 1.354, 17.724], [9.128, 3.706, 10.452], [5.014, 4.557, 7.864], [5.333, 0.914, 11.318], [10.426, 5.354, 6.733], [1.465, 5.712, 6.281], [2.282, 3.268, 10.986], [1.937, 9.445, 9.695], [2.702, 5.34, 8.559], [1.134, 4.217, 10.384], [10.083, 3.88, 6.176], [10.482, 2.452, 12.487], [9.359, 0.531, 8.903], [7.016, 2.098, 6.054], [4.957, 0.007, 6.155], [5.346, 5.989, 5.605], [6.513, 0.741, 8.523], [1.21, 9.049, 8.187], [5.143, 7.518, 6.215], [9.977, 2.309, 6.522], [7.237, 7.023, 10.592], [9.341, 1.088, 10.452], [9.718, 10.308, 15.541], [9.336, 6.486, 6.238], [7.905, 10.429, 8.542], [4.029, 0.162, 10.608], [2.366, 6.455, 7.432], [0.948, 1.643, 6.188], [6.215, 10.266, 12.084], [6.174, 1.301, 9.985], [7.331, 5.355, 7.302], [7.605, 2.544, 16.01], [8.602, 1.874, 5.714], [3.67, 3.675, 10.17], [1.222, 7.476, 7.977], [6.362, 3.542, 5.653], [3.753, 7.246, 7.078], [2.174, 0.802, 6.868], [5.783, 6.66, 11.185], [5.979, 4.816, 6.583], [10.334, 9.829, 8.462], [5.356, 10.391, 7.752], [4.13, 4.898, 9.18], [1.809, 9.721, 6.839], [4.988, 7.992, 11.668], [2.239, 6.25, 13.853], [3.577, 0.885, 6.047], [7.946, 2.506, 12.524], [1.649, 6.648, 12.392], [8.911, 10.471, 16.947], [8.545, 7.534, 8.433], [7.68, 5.616, 23.747], [2.653, 3.534, 18.113], [2.428, 6.735, 24.044], [2.897, 9.411, 20.978], [8.076, 6.969, 20.549], [9.43, 1.484, 24.045], [9.463, 9.337, 21.442], [7.678, 8.142, 23.555], [6.249, 4.28, 21.595], [4.178, 4.152, 25.144], [4.17, 2.895, 23.56], [5.929, 8.108, 25.506], [2.428, 1.486, 24.045], [0.562, 4.315, 19.56], [5.93, 6.734, 24.038], [4.178, 9.401, 25.141], [2.431, 5.301, 25.573], [7.88, 1.913, 19.633], [9.28, 4.173, 21.345], [0.676, 8.142, 23.557], [7.411, 8.566, 21.447], [3.062, 9.363, 18.736], [4.285, 7.791, 21.319], [5.932, 5.3, 25.567], [0.677, 2.892, 23.562], [5.491, 9.508, 21.623], [4.302, 4.227, 21.694], [5.93, 1.484, 24.043], [9.43, 2.857, 25.515], [2.426, 8.108, 25.513], [5.929, 0.048, 25.57], [2.43, 0.05, 25.571], [4.178, 0.369, 23.751], [7.678, 2.892, 23.559], [2.245, 7.734, 14.65], [7.694, 3.448, 14.274], [7.61, 2.897, 21.442], [9.168, 5.57, 19.803], [4.224, 0.653, 21.376], [5.99, 7.048, 22.023], [2.125, 7.373, 18.878], [0.679, 9.397, 25.142], [7.68, 9.396, 25.14], [9.43, 0.047, 25.572], [4.179, 0.52, 19.349], [4.551, 9.472, 17.194], [2.37, 7.102, 21.946], [0.605, 2.968, 21.349], [9.493, 9.327, 17.966], [7.68, 0.367, 23.753], [0.651, 2.86, 17.994], [3.781, 8.753, 15.497], [9.428, 8.105, 25.51], [0.888, 8.561, 21.362], [0.201, 6.856, 20.622], [7.681, 4.15, 25.14], [5.966, 1.588, 21.972], [9.428, 5.299, 25.569], [0.871, 9.452, 19.476], [0.68, 4.149, 25.146], [2.423, 1.478, 21.976], [5.928, 2.86, 25.511], [2.178, 4.24, 21.648], [0.68, 0.366, 23.752], [0.681, 5.614, 23.753], [2.428, 2.859, 25.517], [9.431, 6.733, 24.04], [4.17, 8.144, 23.557], [9.428, 1.627, 21.862], [4.178, 5.618, 23.752], [1.011, 2.309, 15.922], [0.525, 1.748, 19.698], [7.019, 7.575, 17.7], [5.985, 6.192, 14.345], [7.693, 4.438, 18.879], [2.811, 1.086, 17.35], [4.202, 3.458, 13.516], [1.964, 5.738, 20.26], [4.964, 7.167, 15.594], [5.985, 5.642, 12.42], [1.864, 8.937, 16.966], [6.635, 7.917, 13.614], [6.326, 9.052, 18.191], [3.376, 2.358, 14.949], [9.696, 5.592, 15.857], [9.577, 3.885, 17.298], [10.388, 7.68, 15.939], [5.717, 2.726, 17.872], [4.018, 5.804, 20.545], [0.831, 3.36, 13.989], [0.656, 8.028, 11.456], [7.305, 10.346, 17.002], [4.19, 2.743, 20.34], [0.45, 8.005, 17.993], [7.802, 2.864, 17.89], [4.736, 8.323, 19.366], [1.159, 5.342, 14.716], [9.406, 0.343, 19.96], [7.704, 5.717, 15.054], [4.041, 2.332, 18.489], [0.636, 9.149, 14.944], [3.729, 5.604, 13.877], [2.147, 10.486, 15.019], [9.995, 6.375, 18.002], [9.538, 4.08, 14.532], [7.396, 9.662, 19.709], [0.313, 9.003, 13.195], [5.83, 4.173, 14.481]]}, "structure_after_r2SCAN": {"cell_angstrom": [10.5, 10.5, 31.0], "elements": "O O O O Si O O Si Si Si O O Si O O O O Si Si O O O O O Si Si O Si O O O O O Si Si Si O Si Si Si Si O O O O O O Si O O O O O O O O O O Si Si Si O O Si O O Si O O O Si O O O Hf O O Hf O O O Hf O O Hf O Hf Hf O O O O Hf Hf Hf O O O Hf Hf O O O O O O O Hf Hf Hf Hf O O Hf Hf O O O O Hf O O Hf Hf O Hf O Hf O O O Hf O O O O O O Hf O O O O O O Nb O O Sc Sc O O O O Nb O Sc O O O O Sc Sc O O Nb Nb O O Sc O Nb Nb O O O O O O O", "tags": "010010111110011101101110100110101000000001110010011010100001000001101110212112121222212221121112211222222211111112221111121121121212121222221211111111111111111111111111111111111111", "positions_angstrom": [[6.782, 2.084, 7.666], [9.489, 8.605, 10.692], [2.41, 1.189, 8.464], [6.141, 0.869, 5.427], [2.507, 1.447, 15.637], [6.708, 7.78, 6.695], [4.626, 9.548, 13.721], [9.195, 2.366, 11.406], [10.232, 4.735, 9.895], [5.73, 8.953, 12.712], [2.447, 3.526, 12.571], [4.824, 8.987, 5.548], [7.979, 6.825, 7.113], [4.963, 2.075, 12.29], [4.911, 6.012, 9.992], [9.858, 6.218, 10.527], [10.348, 5.186, 8.348], [2.654, 0.479, 9.916], [8.725, 7.381, 10.036], [9.706, 1.882, 8.069], [1.994, 1.633, 10.828], [9.556, 1.42, 17.446], [9.123, 3.67, 10.368], [5.014, 4.557, 7.864], [5.372, 0.907, 11.293], [10.426, 5.354, 6.733], [1.465, 5.712, 6.281], [2.309, 3.231, 10.98], [1.97, 9.426, 9.672], [2.702, 5.34, 8.559], [1.142, 4.174, 10.395], [10.083, 3.88, 6.176], [10.458, 2.435, 12.395], [9.359, 0.531, 8.903], [7.016, 2.098, 6.054], [4.957, 0.007, 6.155], [5.346, 5.989, 5.605], [6.513, 0.741, 8.523], [1.21, 9.049, 8.187], [5.143, 7.518, 6.215], [9.977, 2.309, 6.522], [7.277, 6.998, 10.572], [9.341, 1.045, 10.443], [9.838, 10.428, 15.226], [9.336, 6.486, 6.238], [7.905, 10.429, 8.542], [4.061, 0.146, 10.593], [2.366, 6.455, 7.432], [0.948, 1.643, 6.188], [6.32, 10.244, 11.951], [6.161, 1.357, 9.956], [7.331, 5.355, 7.302], [7.828, 2.552, 15.775], [8.602, 1.874, 5.714], [3.68, 3.659, 10.157], [1.222, 7.476, 7.977], [6.362, 3.542, 5.653], [3.753, 7.246, 7.078], [2.174, 0.802, 6.868], [5.832, 6.623, 11.159], [5.979, 4.816, 6.583], [10.334, 9.829, 8.462], [5.356, 10.391, 7.752], [4.13, 4.898, 9.18], [1.809, 9.721, 6.839], [5.038, 7.966, 11.604], [2.297, 6.249, 13.719], [3.577, 0.885, 6.047], [7.902, 2.49, 12.394], [1.701, 6.546, 12.238], [9.034, 10.576, 16.633], [8.545, 7.534, 8.433], [7.872, 5.788, 23.375], [2.829, 3.631, 17.71], [2.62, 6.907, 23.672], [3.04, 9.606, 20.613], [8.28, 7.091, 20.19], [9.622, 1.656, 23.673], [9.632, 9.455, 21.117], [7.87, 8.314, 23.183], [6.423, 4.465, 21.367], [4.37, 4.324, 24.772], [4.362, 3.067, 23.189], [6.12, 8.28, 25.135], [2.62, 1.658, 23.673], [0.795, 4.435, 19.229], [6.122, 6.906, 23.667], [4.37, 9.573, 24.77], [2.623, 5.473, 25.202], [8.012, 1.885, 19.328], [9.538, 4.33, 21.091], [0.867, 8.314, 23.186], [7.596, 8.686, 21.08], [3.151, 9.588, 18.428], [4.459, 7.956, 20.944], [6.124, 5.472, 25.195], [0.868, 3.064, 23.191], [5.659, 9.676, 21.253], [4.492, 4.362, 21.338], [6.121, 1.656, 23.672], [9.621, 3.028, 25.143], [2.618, 8.28, 25.141], [6.12, 0.22, 25.198], [2.622, 0.222, 25.199], [4.37, 0.541, 23.38], [7.87, 3.064, 23.188], [2.318, 7.776, 14.399], [7.729, 3.509, 14.094], [7.802, 3.128, 21.025], [9.378, 5.663, 19.518], [4.442, 0.818, 21.01], [6.168, 7.22, 21.64], [2.243, 7.57, 18.629], [0.87, 9.569, 24.77], [7.871, 9.568, 24.768], [9.621, 0.219, 25.2], [4.429, 0.679, 18.984], [4.623, 9.684, 16.868], [2.564, 7.273, 21.586], [0.835, 3.119, 21.032], [9.587, 9.382, 17.611], [7.871, 0.539, 23.381], [0.827, 2.955, 17.719], [3.839, 8.784, 15.287], [9.62, 8.277, 25.138], [1.065, 8.686, 21.013], [0.368, 6.959, 20.351], [7.872, 4.322, 24.768], [6.144, 1.79, 21.588], [9.62, 5.471, 25.197], [0.949, 9.614, 19.143], [0.871, 4.321, 24.774], [2.622, 1.679, 21.602], [6.12, 3.032, 25.14], [2.367, 4.428, 21.343], [0.871, 0.538, 23.38], [0.873, 5.786, 23.381], [2.619, 3.031, 25.145], [9.623, 6.905, 23.668], [4.362, 8.316, 23.186], [9.606, 1.778, 21.498], [4.37, 5.79, 23.38], [1.17, 2.405, 15.625], [0.704, 1.875, 19.4], [7.093, 7.716, 17.36], [6.039, 6.213, 14.305], [7.884, 4.353, 18.922], [2.679, 1.11, 17.262], [4.264, 3.433, 13.543], [2.166, 5.891, 19.932], [4.968, 7.193, 15.497], [6.073, 5.61, 12.389], [1.962, 9.001, 16.65], [6.69, 7.929, 13.533], [6.424, 9.201, 17.859], [3.759, 2.285, 15.126], [9.789, 5.72, 15.641], [9.668, 3.977, 17.087], [10.466, 7.778, 15.649], [5.932, 2.909, 17.565], [4.203, 5.954, 20.199], [0.775, 3.438, 13.827], [0.756, 7.959, 11.284], [7.429, 10.494, 16.679], [4.36, 2.941, 19.912], [0.556, 8.13, 17.698], [7.974, 2.896, 17.661], [4.84, 8.493, 19.002], [1.218, 5.39, 14.629], [9.605, 0.488, 19.695], [7.732, 5.793, 15.017], [4.222, 2.461, 18.094], [0.742, 9.237, 14.666], [3.774, 5.581, 13.777], [2.247, 10.575, 14.774], [10.157, 6.463, 17.716], [9.528, 4.274, 14.236], [7.533, 9.737, 19.351], [0.48, 9.072, 12.913], [5.882, 4.196, 14.466]]}, "run_times": ["melt and quench of 2 cells with the learned potential PET-MAD, 64 runs (180 atoms): 2,268 to 5,567 s each on 4 vCPUs (AMD EPYC, Intel Xeon).", "r²SCAN relaxation, 128 runs (180 atoms): 93 to 1,139 s each on 16 vCPUs (AMD EPYC, Intel Xeon).", "HSE06 single point, 4 runs (180 atoms): 490 to 1,133 s each on 16 vCPUs (AMD EPYC, Intel Xeon)."]}